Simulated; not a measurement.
{"material": "Ru", "structure_type": "hcp", "space_group": "P6_3/mmc (194)", "method": "Plane-wave PAW DFT, on a perfect, fully ordered crystal. r²SCAN, PBEsol and RPBE each relaxed it at 0 K within its space group, and searched its primitive cell for a lower electronic or magnetic state. Each keeps its own lattice. The main method is r²SCAN, whose lattice and moments any further method takes, with no such search. Spin–orbit coupling is left out unless it's named. The linearised Boltzmann equation was solved with harmonic phonons and their couplings from density-functional perturbation theory. It leaves out thermal expansion, anharmonicity, defects, and scattering by other electrons or by spins. A mean resistivity is that of the mean conductivity. A mean free path is the Fermi surface's ρλ over the resistivity, unless it's weighted by the current.", "lab_check": "This method passed its lab check on elemental metals. At room temperature the main method differed from the measured phonon-limited resistivities of 7 nonmagnetic cubic metals by 8% on average (6 too low), and gave no value for one hexagonal one. In the one magnet, whose scattering by spins it leaves out, it was 55% too low. It differed from less certain values for Ru by 13% on average (all too low).", "conventional_cell_by_method": {"r²SCAN": {"a_A": 2.7041, "c_A": 4.2623}, "PBEsol": {"a_A": 2.6912, "c_A": 4.2476}, "RPBE": {"a_A": 2.7345, "c_A": 4.3121}}, "primitive_cell_in_r²SCAN": {"vectors_A": [[2.7041, 0.0, 0.0], [-1.3521, 2.3418, 0.0], [0.0, 0.0, 4.2623]], "fractional_sites": [["Ru", 0.3333, 0.6667, 0.25], ["Ru", 0.6667, 0.3333, 0.75]]}, "by_method": {"r²SCAN": {"resistivity_uohm_cm": {"295 K": {"along a": 7.01, "along c": 5.39, "mean": 6.37}, "373 K": {"along a": 9.15, "along c": 7.02, "mean": 8.31}, "673 K": {"along a": 17.1, "along c": 13.1, "mean": 15.5}}, "at_295_K": {"mean_free_path_nm": {"along a": 7.34, "along c": 7.04}, "current_weighted_mean_free_path_nm": {"along a": 8.98, "along c": 8.51}}, "on_the_0_K_Fermi_surface": {"electron_phonon_coupling": 0.477, "transport_coupling": {"along a": 0.508, "along c": 0.48}, "log_mean_phonon_meV": 23.6, "squared_plasma_energy_eV2": {"along a": 74.4, "along c": 93.7}}}, "PBEsol": {"resistivity_uohm_cm": {"295 K": {"along a": 6.5, "along c": 5.01, "mean": 5.92}, "373 K": {"along a": 8.51, "along c": 6.55, "mean": 7.74}, "673 K": {"along a": 15.9, "along c": 12.2, "mean": 14.5}}, "at_295_K": {"mean_free_path_nm": {"along a": 7.87, "along c": 7.54}, "current_weighted_mean_free_path_nm": {"along a": 9.49, "along c": 9.0}}, "on_the_0_K_Fermi_surface": {"electron_phonon_coupling": 0.439, "transport_coupling": {"along a": 0.464, "along c": 0.439}, "log_mean_phonon_meV": 24.3, "squared_plasma_energy_eV2": {"along a": 73.2, "along c": 91.9}}}, "RPBE": {"resistivity_uohm_cm": {"295 K": {"along a": 7.65, "along c": 5.9, "mean": 6.96}, "373 K": {"along a": 9.95, "along c": 7.67, "mean": 9.05}, "673 K": {"along a": 18.5, "along c": 14.2, "mean": 16.8}}, "at_295_K": {"mean_free_path_nm": {"along a": 6.87, "along c": 6.57}, "current_weighted_mean_free_path_nm": {"along a": 8.37, "along c": 7.94}}, "on_the_0_K_Fermi_surface": {"electron_phonon_coupling": 0.467, "transport_coupling": {"along a": 0.495, "along c": 0.469}, "log_mean_phonon_meV": 22.5, "squared_plasma_energy_eV2": {"along a": 67.3, "along c": 84.4}}}, "r²SCAN with spin–orbit coupling": {"resistivity_uohm_cm": {"295 K": {"along a": 7.2, "along c": 5.51, "mean": 6.53}, "373 K": {"along a": 9.4, "along c": 7.18, "mean": 8.52}, "673 K": {"along a": 17.6, "along c": 13.4, "mean": 15.9}}, "at_295_K": {"mean_free_path_nm": {"along a": 7.21, "along c": 6.96}, "current_weighted_mean_free_path_nm": {"along a": 8.75, "along c": 8.42}}, "on_the_0_K_Fermi_surface": {"electron_phonon_coupling": 0.476, "transport_coupling": {"along a": 0.508, "along c": 0.48}, "log_mean_phonon_meV": 23.6, "squared_plasma_energy_eV2": {"along a": 72.6, "along c": 91.7}}}}, "mean_resistivity_at_295_K": {"range_across_methods_as_percent_of_their_mean": 16.0, "over_copper's_in_the_same_functional": {"r²SCAN": 3.84, "PBEsol": 3.65, "RPBE": 3.73, "r²SCAN with spin–orbit coupling": 3.94}}, "convergence_in_r²SCAN_at_295_K": {"meshes": {"electrons": [24, 24, 15], "phonons": [6, 6, 3], "scattering": [24, 24, 16]}, "compared_with": {"electrons": [36, 36, 20], "phonons": [9, 9, 5], "scattering": [34, 34, 24]}, "largest_change_of_the_resistivity_along_an_axis_percent": -0.5}, "run_times": ["r²SCAN relaxation of the crystal, with a search for lower electronic states, in the DFT code (2 atoms): 27 s on 16 vCPUs (AMD EPYC).", "PBEsol relaxation of the crystal, with a search for lower electronic states, in the DFT code (2 atoms): 21 s on 16 vCPUs (AMD EPYC).", "RPBE relaxation of the crystal, with a search for lower electronic states, in the DFT code (2 atoms): 22 s on 16 vCPUs (AMD EPYC).", "r²SCAN phonons and phonon-limited resistivity, in the DFT code, 2 runs (2 atoms): 34 to 51 s each on one H200.", "PBEsol phonons and phonon-limited resistivity, in the DFT code, 2 runs (2 atoms): 33 to 40 s each on one H200.", "RPBE phonons and phonon-limited resistivity, in the DFT code, 2 runs (2 atoms): 39 to 46 s each on one H200.", "r²SCAN with spin–orbit coupling phonons and phonon-limited resistivity, in the DFT code, 2 runs (2 atoms): 76 to 77 s each on one H200.", "r²SCAN phonons and phonon-limited resistivity, in the DFT code (2 atoms): 1,507 s on 32 vCPUs (AMD EPYC)."]}